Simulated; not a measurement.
{"film": "amorphous In–W–Zn oxide (In:W:Zn = 3:1:2)", "defect": "one added H", "series": "Added H atoms in amorphous In–W–Zn oxide (In:W:Zn = 3:1:2), from site to site", "method": "Plane-wave PAW DFT in our DFT code, at the one k-point (¼, ¼, ¼) and at the film's own fixed lattice. r²SCAN found the structures, with the middle of a smooth cutoff at 330 eV in the searches and then at 540 eV. HSE06, DD-PBE0 and HISS are single points at those structures, at 510 eV. DD-PBE0 has 1/ε∞ = 0.254 of exact exchange, by the film's calculated ε∞, and HISS is a double range-separated hybrid. An even number of electrons was relaxed without spin, and then tested for a lower magnetic state in r²SCAN, but in the hybrids' single points only at saddles with a narrow gap, and where W has about a fifth or more of r²SCAN's highest filled level. \"HSE06, relaxed\" is no single point, but has each structure converged again in HSE06. At each charge DFT relaxed starting structures about the site, and for a full shell that stayed there a learned potential proposed more. The lowest form at the site was taken, which needn't be the lowest in the cell. Where hops were searched, it then settled, step by step, into any lower minimum that it reaches with its electrons kept, either over less than 0.2 eV or, if that minimum is no hop away, by a way no higher than its lowest hop. Values are for the settled form unless they say otherwise. No search was made for single electrons on one or two W ions, which r²SCAN may not hold. H was searched throughout one sphere, of radius 3.5 Å about an O, so its forms lie at different places. At +1 it's a hydroxyl. At −1 it was searched as H⁻ on metal, and separately as a hydroxyl beside two electrons that metals trap within 4.2 Å of the H, and a level takes the lower of those in each method unless it says otherwise. That second search mostly began by drawing two metals together as the O between them made way, or by making room for a lone pair on any Sn, Sb or Ge. It had no learned potential, hops or settling, so how fast its form arises is unknown, and charge 0 wasn't started from it. A formation energy has the Fermi level at the conduction edge, counts O from ½O₂ and H from ½H₂ at rest, and has Kumagai and Oba's correction for a charge's images. A level (q/q′) is the Fermi level at which those charges tie. Levels are counted from the same method's conduction edge in the perfect cell, with its atoms at rest, so a negative one is in the gap and a positive one in the band. That edge is at Γ, from a 2×2×2 mesh. Electrons that spread over more than a quarter of the atoms are the band's, and give no value. Atoms' shares and charges, lengths and harmonic wavenumbers are r²SCAN's. A free energy adds the ideal gas and three modes for each atom that comes or goes, and no other change in the film's vibrations or edges. To see whether the glass itself had relaxed, each full shell's form was undone, with any missing O put back in the best of up to 25 holes. A form one hop away wasn't, and may include such a gain. It's the end of one of the lowest few hops, and others may end lower. A metal counts as bonded to O and to H within 2.65 and 2.45 Å for In, 2.55 and 2.25 Å for W and 2.5 and 2.25 Å for Zn. A bond to O is broken or made if it passes that by 0.15 Å on both sides. Coordinates are in Å from the O, the vacant site, the H or the middle of two H.", "film's_making": "The film is modelled by 6 cubic and periodic cells of 155 atoms, with no surface and no hydrogen of their own. They're fully oxidised (In at +3, W at +6, Zn at +2), so no cation dopes them, and they have no carriers. A learned potential cooled each from a melt, at 30 K/ps from 1,900 to 700 K, at no pressure. Its cations began mixed at random, and cells so small can't show whether they would separate. r²SCAN relaxed the cells to zero pressure, though a cube keeps a shear stress, mostly of 1 to 2 GPa, and aged them: it put a vacancy (neutral, and +2) or a proton at each O, or a hydride beside each metal atom, relaxed, undid that and relaxed again, and kept forms that were over 0.04 eV lower with no O–O or metal–metal bond. A wider search can still find lower ones. A sputtered or ALD film isn't made so, and its structure may differ.", "known_errors": "A random sample of defects was repeated, across some tens of amorphous oxides of In or Sn with various other cations. At the same structures, 34 r²SCAN levels differed in VASP by 0.03 eV, and 70 formation energies by 0.05 (root mean squares; 2 and 4% of the gap). From each method's conduction edge, 136 levels lay on average 0.53 eV higher in r²SCAN than in the RPA with G₀W₀'s edge, and 0.38 higher in HSE06 (20 and 14% of G₀W₀'s gap). DD-PBE0's and HISS's differed from the RPA's by 2 and 4% of it (root mean squares), though their gaps are 19 and 23% wider. None of those was a one-electron level, or that of a hydroxyl's own search. At 16 sites in ten oxides with other cations than In, Ga and Zn, about 50% more starts were added to r²SCAN's search for a hydroxyl at −1. Fourteen kept their energy within 0.05 eV. One came out 0.09 eV higher, and one 0.74 lower, which lowers its level by about a third of r²SCAN's gap. The following tests are of the same methods in amorphous In–Ga–Zn oxides. At 34 sites r²SCAN's search was repeated with twice the effort and another seed. Of their 60 forms, 49 kept their energy within 0.05 eV. Seven came out lower, by up to 0.4 eV (about 30% of r²SCAN's gap), and four higher, by up to 0.75. Forms in five compositions were relaxed again in cells eight times as large, in r²SCAN at the lower cutoff and with no new search. Some bare vacancies then gave their electrons to the band, and fell by 0.4 to 1.5 eV (30% of r²SCAN's gap or more), so the small cell can hold forms that a film wouldn't. They were all three neutral ones whose filled level lay within 0.3 eV of the conduction edge, three of 13 from there to 0.7, and seven of nine at +1 within 0.6, but none of 13 deeper forms. With electrons kept at the defect, 39 levels moved by 0.05 eV (root mean square; 4% of that gap), and 81 formation energies by 0.06, but 20 others, in which more than five atoms move over 0.5 Å, by 0.18 (15%). Those tests were made before the hydroxyl was searched at −1. With about twice the starts its energy stayed within 0.05 eV at 17 of 24 sites, fell at six, by up to 0.3 eV (about 25% of r²SCAN's gap), and rose at one, by 0.4. A site then also starts from the whole cell's other minima, which lowered about one in eight, by a median of 0.3 eV and up to 1.2. Others may be missed by as much. In cells eight times as large, 20 forms with two electrons trapped beside one H were relaxed again too. Five of the nine whose filled level lay over r²SCAN's conduction edge or within 0.3 eV of it gave them to the band, but none of 11 deeper ones. With their electrons kept, their levels moved by 0.05 eV (root mean square; 3% of r²SCAN's gap). With the hydroxyl, 13 r²SCAN levels differed in VASP by 0.02 eV (2% of the gap), and 11 lay on average 0.57 eV over the RPA's, HSE06's 0.36 over, DD-PBE0's 0.04 under and HISS's 0.06 over (19, 12, 1 and 2% of G₀W₀'s gap). The correction for images puts its whole charge at the H, which by a model of two point charges lowers its level by about 0.02 eV.", "lab_check": "Nothing that this method gives for defects in this film has been checked against measurements. Against six measured amorphous oxides with Sn or Mg, HSE06's gaps were on average 31% too narrow, and HISS's and DD-PBE0's 12 and 15% off (root mean squares). What follows is of the same method in oxides of In, Ga and Zn alone. We found no measured thermodynamic level or formation energy of this defect in an amorphous film, so those and their trends with composition are unchecked. r²SCAN and HSE06 make H a shallow donor in crystalline ZnO, In₂O₃ and β-Ga₂O₃, as H or muonium is observed to be, while DD-PBE0 and HISS put its (+1/−1) level 0.3 eV under β-Ga₂O₃'s conduction edge. In dense amorphous InGaZnO₄ each method makes the lowest H⁺ stabler than the lowest H⁻ up to the conduction edge, in all eight cells, and in HSE06 no neutral atom was stable at any of 58 sites, as measured carriers and muons imply. A hydroxyl beside two trapped electrons, which was searched after that check, is stabler than the cell's lowest H⁺ at the edge in one of them in DD-PBE0 and HISS, and in none in r²SCAN or HSE06. With no bar set, H⁻'s filled level there (at the 50 or so sites where it stood out from the valence band) was on average 27% shallower in HSE06 than a measured state that grows with H but may be OH's, and 3 to 6% deeper in HISS and DD-PBE0. Five of hydrogen's harmonic wavenumbers in crystalline ZnO and In₂O₃ were 5.3% from measured ones in r²SCAN (root mean square, with the stretches' anharmonicity taken out), which just misses our bar of 5%. HSE06's gap of amorphous InGaZnO₄ is 21% under measured ones, and DD-PBE0's and HISS's are 8 to 9% over.", "cell": {"atoms": "In30 W10 Zn20 O95", "side_Å": 12.66, "film's_density_g/cm³": 6.67}, "site": "cell 4, site 132, an O that was chosen at random, apart from its cell's others", "cell's_gap_eV": {"r²SCAN": 1.72, "HSE06": 2.75, "DD-PBE0": 3.51, "HISS": 3.64, "HSE06, relaxed": 2.79}, "calculated_static_permittivity_in_the_correction": 18.7, "charges": [{"charge": "+1", "starting_structures": "59, of which 12 went to another place or bonding", "hydrogen_is": "a hydroxyl", "hydrogen": [{"nearest_O_Å": 1.002, "next_O_Å": 1.64, "between_those_O_Å": 2.61, "nearest_O's_metals": "Zn at 2.15 Å (4 O), In at 2.19 Å (5 O), In at 2.19 Å (5 O)", "Bader_charge_e": 0.6}], "from_the_chosen_site_Å": 2.83, "film's_change": {"furthest_move": "O by 0.37 Å"}, "atoms_within_3.5_Å_xyz": "H 0.00 0.00 0.00; O 0.96 -0.27 -0.13; O -1.58 0.06 0.43; In 0.64 -2.03 1.14; In -0.74 1.17 2.08; In 1.03 -0.01 -2.30; O 0.73 2.32 0.81; O -0.16 1.80 -1.94; Zn 2.36 1.21 0.54; O 0.11 -0.76 2.68; O -0.58 -2.68 -0.47; In -2.09 1.77 -0.70; In -2.72 -1.77 0.07; O 0.05 -1.84 -2.93", "H's_wavenumbers_cm⁻¹": [2978, 1234, 1038], "formation_energy_eV": {"r²SCAN": -0.72, "HSE06": -0.58, "DD-PBE0": -0.24, "HISS": -0.31, "HSE06, relaxed": -0.56}, "of_which_the_images'_correction_in_r²SCAN_eV": 0.09, "a_lower_form_one_hop_away": {"hop": "the proton moves to another O", "barrier_in_r²SCAN_eV": 0.74, "formation_energy_eV": {"r²SCAN": -1.16, "HSE06": -0.98, "DD-PBE0": -0.64, "HISS": -0.68, "HSE06, relaxed": -0.96}}, "to_add_for_a_free_energy_eV": {"for its H, against 0.05 bar of H₂": {"250 °C": 0.57}}}, {"charge": "0", "searched_without": "any start from the hydroxyl beside trapped electrons, which with one electron may be a form too, and the lowest", "starting_structures": "2, of which 1 trapped their charge elsewhere in the film and 1 gave electrons to the conduction band", "no_form": "r²SCAN found none here, and the hybrids weren't tried."}, {"charge": "−1", "searched_as": "H⁻ on metal", "starting_structures": "45, of which 12 gave electrons to the conduction band and 14 went to another place or bonding", "hydrogen_is": "H on metal", "hydrogen": [{"nearest_O_Å": 2.447, "its_metals": "In at 1.73 Å (5 O)", "Bader_charge_e": -0.35}], "from_the_chosen_site_Å": 2.92, "film's_change": {"furthest_move": "O by 2.88 Å", "move_over_0.5_Å": "5 O, 3 Zn and 1 In", "bonds_broken": "5 In–O and 2 Zn–O", "bonds_made": "1 In–O and 2 Zn–O"}, "atoms_within_3.5_Å_xyz": "H 0.00 0.00 0.00; In -0.68 1.56 -0.31; O 1.46 0.85 1.77; Zn 1.42 0.24 -2.15; Zn 2.57 -0.27 0.41; O 1.86 -1.68 -0.85; In -0.04 -2.41 -1.55; O -0.06 -0.79 -2.79; O -2.36 0.94 -1.60; O -2.47 1.19 1.25; O 0.58 2.17 -2.03; O -1.24 -1.41 2.49; O 2.88 1.06 -1.02; O 0.62 3.15 0.87; Zn -3.35 0.06 -0.13; O -0.58 -3.38 0.16", "H's_wavenumbers_cm⁻¹": [1720, 622, 529], "highest_filled_Kohn–Sham_level_with_over_8%_on_H,_where_near_or_over_the_valence_edge_eV": {"HSE06": -2.75, "DD-PBE0": -3.5, "HISS": -3.49, "HSE06, relaxed": -2.82}, "formation_energy_eV": {"r²SCAN": 0.69, "HSE06": 0.41, "DD-PBE0": 0.06, "HISS": -0.02, "HSE06, relaxed": 0.39}, "of_which_the_images'_correction_in_r²SCAN_eV": 0.06, "a_lower_form_one_hop_away": {"hop": "from H on metal to a hydroxyl", "barrier_in_r²SCAN_eV": 1.44, "formation_energy_eV": {"r²SCAN": 0.25, "HSE06": -0.04, "DD-PBE0": -0.37, "HISS": -0.32, "HSE06, relaxed": -0.08}}}, {"charge": "−1", "searched_as": "a hydroxyl beside two trapped electrons", "starting_structures": "93, of which 59 gave electrons to the conduction band, 16 went to another place or bonding and 4 trapped their charge elsewhere in the film", "hydrogen_is": "a hydroxyl", "hydrogen": [{"nearest_O_Å": 0.97, "next_O_Å": 2.07, "between_those_O_Å": 3.01, "nearest_O's_metals": "Zn at 1.97 Å (4 O), Zn at 1.97 Å (4 O), Zn at 2.43 Å (5 O)", "Bader_charge_e": 0.57}], "trapped_electrons": {"of_the_highest_filled_level": "In with 3 O has 38% (and gains 1.00 e)"}, "from_the_chosen_site_Å": 3.0, "film's_change": {"furthest_move": "O by 2.85 Å", "move_over_0.5_Å": "4 O, 3 Zn and 2 In", "bonds_broken": "8 In–O and 2 Zn–O", "bonds_made": "2 In–O and 5 Zn–O"}, "atoms_within_3.5_Å_xyz": "H 0.00 0.00 0.00; O 0.69 -0.40 -0.55; O -1.70 0.27 1.15; Zn -0.02 0.05 -2.34; Zn 2.42 0.05 0.26; In -0.74 -1.81 1.64; O 0.16 2.65 0.12; In -0.59 1.91 1.91; O -1.63 1.17 -1.92; O 0.76 0.49 2.67; In -2.95 0.00 -0.59; Zn 1.40 -2.72 -0.40; O -2.43 -2.03 0.09; Zn -1.51 2.76 -0.74; O -1.08 -1.47 -2.88; O 2.83 -1.82 0.61", "H's_wavenumbers_cm⁻¹": [3622, 948, 662], "trapped_electrons'_Kohn–Sham_level_eV": {"r²SCAN": -0.39, "HSE06": -0.9, "DD-PBE0": -1.59, "HISS": -1.26, "HSE06, relaxed": -1.0}, "formation_energy_eV": {"r²SCAN": 0.58, "HSE06": 0.2, "DD-PBE0": -0.14, "HISS": -0.09, "HSE06, relaxed": 0.18}, "of_which_the_images'_correction_in_r²SCAN_eV": 0.05, "relaxed_at_+1,_in_r²SCAN_at_the_lower_cutoff": {"over_the_form_given_at_+1_eV": 0.39, "film's_furthest_atom_from_its_first_place_Å": 2.87}}], "level_(+1/−1)_from_the_conduction_edge_eV": {"r²SCAN": 0.65, "HSE06": 0.39, "DD-PBE0": 0.05, "HISS": 0.11, "HSE06, relaxed": 0.37}, "that_level_with_each_form_at_−1_eV": {"searched as H⁻ on metal": {"r²SCAN": 0.7, "HSE06": 0.5, "DD-PBE0": 0.15, "HISS": 0.15, "HSE06, relaxed": 0.47}, "searched as a hydroxyl beside two trapped electrons": {"r²SCAN": 0.65, "HSE06": 0.39, "DD-PBE0": 0.05, "HISS": 0.11, "HSE06, relaxed": 0.37}}, "that_level_with_the_lower_forms_one_hop_away_eV": {"r²SCAN": 0.71, "HSE06": 0.47, "DD-PBE0": 0.13, "HISS": 0.18, "HSE06, relaxed": 0.44}, "stable_charge_at_the_conduction_edge,_before_any_hop": {"r²SCAN": "+1", "HSE06": "+1", "DD-PBE0": "+1", "HSE06, relaxed": "+1"}, "those_methods_agree_on_it": true, "notes": ["In the first form at −1, the film doesn't go back once the defect is undone, but in r²SCAN stays 0.26 eV over where it began.", "In the second form at −1, the film doesn't go back once the defect is undone, but in r²SCAN stays 0.26 eV over where it began."], "note_on_the_runs": "A run of rough relaxations has up to four, with the time of all and the steps of the longest.", "run_times": ["rough r²SCAN relaxations of a search, in our DFT code, 59 runs (155 to 156 atoms): 98 to 2,738 s each on 4 vCPUs (AMD EPYC, Intel Xeon).", "relaxations with a learned potential, and not DFT, 2 runs (156 atoms): 8 to 9 s each on one shared H100.", "r²SCAN relaxation and single point, in our DFT code, 6 runs (155 to 156 atoms): 311 to 453 s each on 8 vCPUs (AMD EPYC, Intel Xeon).", "single points in HSE06, DD-PBE0, HISS, with the search for lower states, in our DFT code, 4 runs (155 to 156 atoms): 49 to 103 s each on one H100.", "HSE06 relaxation and single point, in our DFT code, 4 runs (155 to 156 atoms): 24 to 31 s each on one H100.", "r²SCAN force constants by finite differences, in our DFT code, 3 runs (156 atoms): 285 to 425 s each on 8 vCPUs (AMD EPYC, Intel Xeon).", "the molecule H₂ in each method, in our DFT code (2 atoms): 42 s on one H200.", "single points in r²SCAN, HSE06, DD-PBE0, HISS, with the search for lower states, in our DFT code (155 atoms): 113 s on one H100.", "single points in HSE06, with the search for lower states, in our DFT code (155 atoms): 47 s on one H100."]}